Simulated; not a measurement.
{"formula": "La2In3Ge2", "space_group": "C2/m", "property": "optical response and colour of a metal", "method": {"name": "r²SCAN", "program": "dft", "known_error": "In our tests on 21 metals, its reflectance near 633 nm missed the measured one by 4 percentage points in the median, but by 19 to 28 in copper, TiN and AuAl₂, and in an earlier test by 38 in VN."}, "notes": ["The spectrum is that of independent particles, without local fields or spin–orbit coupling. The free electrons' damping isn't calculated, but taken as 0.1 eV. The transitions between bands are smeared by 0.1 eV, and their lifetimes, which would smooth peaks and dips, are left out.", "A reflectance is a flat surface's at normal incidence, and the colour is that of its mirror reflection in daylight. They and ε are means over polarisations. The film is free-standing and has that mean ε, and the sunlight is AM1.5G. The sphere is far smaller than the wavelength, and a value for a range is a mean over photon energy.", "r²SCAN misplaces the f levels of La, so the transitions from or to them are unreliable.", "The lowest plasmon is taken as the first energy at which ε₁ rises through zero with an ε₂ under 2, or under 5 if that zero is sharp. The strongest peak of energy loss can lie far higher. Over 8 eV ε₁ often grazes zero, so the plasmon can be many eV wide, and another zero could have counted. Its energy hasn't been tested against measurement."], "structure": {"cell": {"a": 11.193, "b": 4.484, "c": 7.28, "beta": 100.78}, "sites": [["La", "4i", 0.3795, 0, 0.6747], ["In", "2a", 0, 0, 0], ["In", "4i", 0.3059, 0, 0.1387], ["Ge", "4i", 0.0935, 0, 0.6222]], "relaxed_in": "r²SCAN", "starting_structure": "a calculated one from the Alexandria database"}, "values": {"unscreened_plasma_energy_of_free_electrons_eV": 4.01, "least_unscreened_plasma_energy_over_polarisations_eV": 3.55, "polarisation_of_plasmon_and_onset": "in the direction in which the crystal conducts best", "lowest_plasmon_eV": 12.66, "interband_onset_eV": null, "reflectance_percent": {"450 nm": 55, "550 nm": 58, "633 nm": 60, "650 nm": 61}, "permittivity_at_633_nm": {"ε1": -5.1, "ε2": 23}, "interband_ε2": {"0.5 eV": 59, "0.75 eV": 51, "1 eV": 41, "1.25 eV": 34, "1.5 eV": 33, "2 eV": 22, "3 eV": 16, "5 eV": 7.9}, "plasmonic_quality_−ε1/ε2_at_633_nm": 0.22, "colour_CIELAB": {"L*": 81, "a*": 0, "b*": 3, "C*": 3}, "sunlight_absorbed_by_an_opaque_piece_percent": 38, "daylight_through_a_10_nm_film_percent": 21, "width_of_hyperbolic_range_eV": 0.0, "absorption_of_a_small_sphere_in_water_um2_per_um3": {"400 to 700 nm": 14, "700 to 1350 nm": 4.3}, "mean_interband_ε2_from_800_to_2500_nm": 43}, "ground_state": {"method": "r²SCAN", "program": "dft", "energy_above_hull_meV_per_atom": 20, "magnetic_order": "none"}, "notes_on_the_results": {"notes": ["The free electrons' plasma energy is 4.01 eV (4.4 at 36° from a, 4.1 along b and 3.6 at 25° from c). The plasmon is given for light polarised in the direction in which the crystal conducts best. With the transitions between bands, the lowest plasmon lies at 12.66 eV, where that polarisation's ε₁ rises through zero and ε₂, with the free electrons' part, is 0.24.", "For light polarised in the direction in which the crystal conducts best, the ε₂ of the transitions between bands is already over 1 at 0.3 eV, the lowest energy that is looked at, so no onset is given. A clear window, in which it stays under 1 just above the plasmon, is looked for only where the plasmon lies under 5 eV.", "At 633 nm, depending on the polarisation, the reflectance runs from 57 to 64%, a contrast of 7 points.", "The absorption of a small sphere of it in water has no strong, clear peak between 0.5 and 5 eV, but rises to 65 μm² per μm³ by 5 eV. The sphere's plasmon needs ε₁ near −3.5 and a small ε₂.", "From 0.70 eV to 1.49 eV, ε₁ is negative for one polarisation and positive for another. But to count as hyperbolic it has to be larger in size than ε₂ in both, and no such range is 0.05 eV wide. Within that stretch it comes nearest at 0.88 eV, where ε is −14 + 46i along b and 5.8 + 46i at 27° from c."]}, "run_times": {"this_property": ["r²SCAN single point with independent-particle optics (7 atoms, 360 k-points, 180-point k-mesh for the optics, 119 bands, k·p interpolation between the k-points): 2.1 min on 4 vCPUs (AMD EPYC)."]}}